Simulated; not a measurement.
{"formula": "Ac2SF4", "space_group": "R-3m", "property": "electric field gradients and quadrupole couplings", "method": {"name": "r²SCAN", "program": "dft", "known_error": "In our tests on 74 crystals, 83 quadrupole couplings of various elements lay typically 10% from the measured ones, and within 25% four times in five, though small ones can be far off."}, "notes": ["The gradients are for atoms at rest. Vzz is the tensor's principal value of largest size. A coupling is the size of eQVzz/h, for the isotope's tabulated quadrupole moment Q (Stone, IAEA, INDC(NDS)-0833, 2021). A site's number counts its element's sites in the structure's order.", "We haven't compared a gradient at Ac with measurement, so the known error doesn't cover it.", "The values leave out spin–orbit coupling.", "The remaining notes are on the crystal's structure and ground state.", "The gap of a halide in r²SCAN is typically 25 to 35% too narrow, by our tests."], "values": {"sites": {"Ac": {"Vzz_1e21_V_per_m2": 18.7, "asymmetry": 0.0}, "S": {"Vzz_1e21_V_per_m2": -1.57, "asymmetry": 0.0, "Vzz_axis": "along c (towards a neighbouring F)", "isotope": "33S", "quadrupole_coupling_size_MHz": 2.64, "highest_NQR_line_MHz": 1.32}, "F1": {"Vzz_1e21_V_per_m2": 1.07, "asymmetry": 0.0}, "F2": {"Vzz_1e21_V_per_m2": -1.86, "asymmetry": 0.0}}}, "structure": {"cell": {"a": 4.302, "c": 23.337}, "sites": [["Ac", "6c", 0, 0, 0.2457], ["S", "3a", 0, 0, 0], ["F", "6c", 0, 0, 0.138], ["F", "6c", 0, 0, 0.4295]], "relaxed_in": "r²SCAN", "starting_structure": "a calculated one from the Alexandria database"}, "ground_state": {"method": "r²SCAN", "program": "dft", "energy_above_hull_meV_per_atom": 0, "magnetic_order": "none"}, "notes_on_the_results": {"notes": ["By Löwdin's projections, S's p orbital along the axis of Vzz holds 1.58 electrons, and the two across it 1.58 each on average. These counts move charge from anions to cations, so they compare only between sites with like neighbours, and to about 0.03 electron. In our tests an imbalance of under 0.2 electron followed the gradient poorly."]}, "run_times": {"this_property": ["r²SCAN single point with electric field gradients (7 atoms, 392 k-points): 21 s on 4 vCPUs (Intel Xeon).", "r²SCAN single point (7 atoms, 392 k-points): 17 s on 4 vCPUs (Intel Xeon).", "Together these used 2.5 vCPU-minutes."]}}